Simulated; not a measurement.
{"formula": "Zn2SiO5", "space_group": "Imm2", "property": "surface energy and band edges", "of": {"face": "(1 1 0)", "termination": "half a plane of O, with ZnO at 0.79 Å beneath it as cut"}, "method": {"name": "r²SCAN on a slab, with HSE06 for the band edges that are marked so", "program": "dft", "known_error": "In our tests on ten faces, ionisation energies were on average 0.4 eV off in HSE06 and 0.8 in r²SCAN, and up to 1.1 and 1.7 too low (MgO), and seven faces' affinities 0.3 and 0.4 eV off on average, and up to 0.9 and 1.2; the surface energy is untested."}, "notes": ["The band edges given are the crystal's own.", "Broken O–O bonds may be left dangling, and a face that rebonds can have a far lower energy and other band edges.", "The surface stress is rough: in our test on one face of a metal, it went from 0.8 to 1.9 N/m with the mesh and the thickness.", "The cut leaves half of one plane on each side, and a face that ends in a whole plane can have very different values.", "The cut breaks 5.8 Zn–O (1.94 Å) and 2.9 O–O (1.45 Å) bonds per nm², for the two new faces together.", "The slab is bare and stoichiometric. A learned potential (PET-OMat) chose its cut and starting positions, from which r²SCAN relaxed it, with its middle held. A reconstruction may have been missed.", "The remaining notes are on the crystal's structure and ground state.", "The gap in r²SCAN is typically 20 to 30% too narrow, by our tests."], "caution": "Some of these results are doubtful; see the notes after them.", "values": {"surface_energy_J_per_m2": 1.07, "ionisation_energy_eV": 7.14, "electron_affinity_eV": 4.22, "ionisation_energy_hse06_eV": 7.69, "electron_affinity_hse06_eV": 3.29, "work_function_eV": 7.05, "gap_at_face_eV": 0.0, "tensile_surface_stress_averaged_over_directions_N_per_m": -0.3, "outer_atoms_move_out_from_slab_middle_A": {"O": -0.08}}, "structure": {"cell": {"a": 7.686, "b": 11.125, "c": 5.078}, "sites": [["Zn", "8e", 0.2222, 0.1541, 0], ["Si", "4d", 0, 0.1376, 0.488], ["O", "2a", 0, 0, 0.3782], ["O", "2b", 0, 0.5, 0.629], ["O", "4c", 0.3471, 0, 0.9613], ["O", "4d", 0, 0.1431, 0.8072], ["O", "8e", 0.1733, 0.1996, 0.3665]], "relaxed_in": "r²SCAN", "starting_structure": "a calculated one from the Alexandria database", "slab": {"atoms": 96, "thickness_A": 19.0, "surface_cell": {"a": 5.08, "b": 13.52, "gamma": 90.0}}}, "ground_state": {"method": "r²SCAN", "program": "dft", "energy_above_hull_meV_per_atom": 115, "magnetic_order": "none"}, "notes_on_the_results": {"notes": ["The face has states of its own at the Fermi level. Moments or a larger reconstruction could open a gap and lower the energy.", "HSE06 was run on a mesh that is coarse for a slab with no gap, so its band edges are less sure.", "HSE06 changes the step in potential across the face by 0.4 eV, far more than usual, so its band edges are less sure.", "Another cut of this face gives 1.1 J/m², as the mean of its two sides.", "Another cut of this face gives 1.05 J/m², as the mean of its two sides."]}, "run_times": {"this_property": ["The learned potential PET-OMat, first guess at the structure, which DFT may not use (16 atoms): 8 s on 4 vCPUs (Intel Xeon).", "The learned potential PET-OMat, screening and relaxations of candidate slabs, 4 runs (at most 128 atoms): from 68 s (1 face) to 13 min (12 faces) on 16 vCPUs, summing to 20 min.", "r²SCAN single point, 16 runs: from 16 s (48 atoms, 12 k-points, cell with vacuum) to 5.5 min (96 atoms, 48 k-points, cell with vacuum) on 16 vCPUs, summing to 28 min.", "r²SCAN single point, 8 runs: from 10 s (32 atoms, 6 k-points, cell with vacuum) to 53 s (48 atoms, 8 k-points, cell with vacuum) on 4 vCPUs (AMD EPYC), summing to 3.7 min.", "r²SCAN single point, 3 runs: from 9 s (16 atoms, 54 k-points) to 4.3 min (64 atoms, 44 k-points, cell with vacuum) on 4 vCPUs (AMD EPYC), summing to 4.7 min.", "r²SCAN single point (32 atoms, 484 k-points): 5 s on one H100 GPU.", "r²SCAN relaxation in a fixed cell, 11 runs (cell with vacuum): from 17 s (32 atoms, 12 k-points, 6 steps) to 5.0 min (96 atoms, 20 k-points, 8 steps) on 16 vCPUs, summing to 17 min.", "r²SCAN single point with band energies, 5 runs (cell with vacuum): from 34 s (48 atoms, 12 k-points, bands at 22 k-points) to 6.5 min (96 atoms, 44 k-points, bands at 18 k-points) on 16 vCPUs, summing to 17 min.", "r²SCAN single point with band energies (16 atoms, 45 k-points, bands at 1 k-point): 9 s on 4 vCPUs (AMD EPYC).", "HSE06 single point with band energies (16 atoms, 45 k-points, bands at 1 k-point): 19 s on 16 vCPUs (AMD EPYC).", "HSE06 single point, 5 runs (cell with vacuum): from 54 s (32 atoms, 6 k-points) to 3.9 min (64 atoms, 8 k-points) on 16 vCPUs, summing to 11 min.", "r²SCAN relaxation in a fixed cell (64 atoms, 8 k-points, cell with vacuum, 7 steps): 2.5 min on 4 vCPUs (AMD EPYC 9R45).", "r²SCAN relaxation in a fixed cell (64 atoms, 24 k-points, cell with vacuum, 5 steps): 62 s on 16 vCPUs (AMD EPYC).", "Together these used 26 vCPU-hours and 5 s of an H100.", "These runs were for 6 cuts of its faces together."]}}